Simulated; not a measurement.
{"material": "ScRh on 4H-SiC(0001)", "family": "contacts to silicon carbide", "design": {"semiconductor": "4H-SiC", "face": "(0001)", "contact": "ScRh"}, "name": "ScRh on 4H-SiC(0001)", "semiconductor": "4H-SiC", "semiconductor_face": "(0001)", "contact": "ScRh", "contact_structure": "relaxed from COD 2310892", "contact_space_group": "Pm-3m", "spin": "none, so any magnetic order is left out", "terminating_element": null, "segregated_element": null, "method": "Periodic cells of alternating semiconductor and contact, each with two interfaces and its own orientation of the contact, which takes the strain. The learned potential PET-MAD chose each cell's endings and arrangement. Our DFT code then relaxed all but the semiconductor's middle in r²SCAN (PAW, 480 eV). A barrier joins r²SCAN's Fermi level to the bulk's HSE06 band edges through the electrostatic potential in that middle, with spin–orbit coupling in the valence edge. It is the named face's, and the interface energy is the mean of that face's and the opposite one's. The interface energy is against the bulk semiconductor and the strained contact, whose strain energy is the learned potential's, at the chemical potentials given, which are in the middle of any range that is left free, and against the pure element for any added atoms. That with no reservoir has each cell at the potentials that favour it least, of those that the two crystals allow. A relaxation has settled once its forces are under 0.12 eV/Å and the next step promises under 0.03 eV, or once they are under 0.35 eV/Å and two steps have gained under 0.03 eV.", "check_against_measurements": {"summary": "This method failed its comparison with measurements on such contacts. Against 8 published barriers of cleanly laid or reacted contacts on bare 6H-SiC, it was 0.39 eV off (root mean square), and 0.18 eV too high on average. Seven more, on oxygen-covered 3C-SiC, were 0.71 eV too low. Over all 15, the difference between two contacts was 0.51 eV off, which is worse than the 0.41 eV of predicting none, and had the right sign in only 12 of 23 pairs that differ by 0.2 eV or more. Most compounds, and interface energies, are unchecked. The calculated gaps are 0.11 to 0.14 eV under the measured ones in Hara's thesis (Kyoto University). So these values are this method's, and aren't known to be a real contact's.", "properties": {}}, "notes": ["on this polar face the barrier is rough, as the potential's slope in the semiconductor's middle is followed in a straight line to the face", "every interface is clean and at 0 K; the search lets the outer 3 to 4 Å of each crystal mix, which for a reactive metal can take up most or all of the contact, as that may be only 11 Å thick", "the search is short and can miss the lowest arrangement, and the barriers have no image lowering or band bending", "the k-mesh is shifted to leave out the zone's centre, so states at a band's very edge aren't sampled; a negative barrier means that the Fermi level lies in the band, and its size is rough", "VASP supplied the band edges' small steps from the k-mesh to the true extrema, and the spin–orbit shift", "the search could add or remove outer atoms, so the element that meets the contact needn't be the one that usually ends this face"], "caution": "Some of these results are doubtful; see the notes after them.", "electron_barrier_eV": 1.36, "hole_barrier_eV": 1.77, "hse06_band_gap_eV": 3.14, "interface_energy_J_per_m2": 1.62, "interface_energy_with_no_reservoir_J_per_m2": 2.15, "values_are": "means over the cells", "cells_without_a_result": 0, "barrier_standard_error_eV": 0.14, "barrier_standard_error_is": "from the 0.27 eV by which such a contact's cells usually scatter", "chemical_potentials_against_the_elements_eV": {"Si": -0.36, "C": -0.36, "Sc": -1.09, "Rh": -1.09}, "cells": [{"contact_face": "(111)", "contact_strains_percent": [1.6, 1.6], "area_angstrom2": 73.7, "formula": "C72Rh28Sc32Si76", "electron_barrier_eV": 1.43, "hole_barrier_eV": 1.7, "interface_energy_J_per_m2": 1.68, "rough_electron_barrier_at_the_opposite_face_eV": 2.41, "k_mesh": [4, 4, 1], "largest_force_eV_per_angstrom": 0.085, "relaxation_settled": true, "thickest_mixed_layer_angstrom": 2.1, "contact_atoms": 60, "contact_atoms_over_3.6_angstrom_from_the_semiconductors": 38, "structure_from_the_learned_potential": {"lattice_angstrom": [[9.227, 0.0, 0.0], [-4.614, 7.991, 0.0], [0.564, -1.589, 35.307]], "species": ["Rh", "Rh", "Rh", "Rh", "Sc", "Sc", "Sc", "Sc", "Rh", "Rh", "Rh", "Rh", "Sc", "Sc", "Sc", "Si", "Si", "Sc", "Si", "Si", "Si", "C", "C", "C", "C", "C", "C", "C", "C", "C", "Si", "Si", "Si", "Si", "Si", "Si", "Si", "Si", "Si", "C", "C", "C", "C", "C", "C", "C", "C", "C", "Si", "Si", "Si", "Si", "Si", "Si", "Si", "Si", "Si", "C", "C", "C", "C", "C", "C", "C", "C", "C", "Si", "Si", "Si", "Si", "Si", "Si", "Si", "Si", "Si", "C", "C", "C", "C", "C", "C", "C", "C", "C", "Si", "Si", "Si", "Si", "Si", "Si", "Si", "Si", "Si", "C", "C", "C", "C", "C", "C", "C", "C", "C", "Si", "Si", "Si", "Si", "Si", "Si", "Si", "Si", "Si", "C", "C", "C", "C", "C", "C", "C", "C", "C", "Si", "Si", "Si", "Si", "Si", "Si", "Si", "Si", "Si", "C", "C", "C", "C", "C", "C", "C", "C", "C", "Si", "Si", "Si", "Si", "Si", "Si", "Si", "Si", "Si", "C", "C", "C", "C", "C", "C", "C", "Si", "C", "Si", "Si", "Si", "Si", "Si", "Si", "Sc", "Sc", "C", "Sc", "Sc", "Rh", "Si", "Rh", "Rh", "Rh", "Sc", "Sc", "Sc", "Sc", "Rh", "Rh", "Rh", "Rh", "Sc", "Sc", "Sc", "Sc", "Rh", "Rh", "Rh", "Rh", "Sc", "Sc", "Sc", "Sc", "Rh", "Rh", "Rh", "Rh", "Sc", "Sc", "Sc", "Sc", "Rh", "Rh", "Rh", "Rh", "Sc", "Sc", "Sc", "Sc"], "cartesian_positions_angstrom": [[6.142, -0.017, -13.244], [3.839, 3.981, -13.22], [1.52, 0.04, -13.191], [-0.734, 3.945, -13.191], [-0.818, 6.619, -12.546], [6.128, 2.663, -12.413], [3.845, 6.622, -12.414], [1.551, 2.663, -12.144], [-3.039, 5.339, -11.656], [1.584, 5.517, -11.368], [4.035, 1.264, -11.367], [8.249, 1.199, -11.299], [4.273, 4.228, -10.23], [-3.325, 7.451, -10.208], [-1.354, 4.042, -10.21], [2.767, 7.261, -9.917], [6.137, 1.431, -9.913], [-0.037, 7.08, -9.87], [1.472, 4.095, -9.602], [2.745, 1.882, -9.6], [0.326, 1.958, -9.579], [3.064, 7.103, -7.961], [4.591, 4.424, -7.947], [6.146, 1.763, -7.959], [-3.066, 7.121, -7.926], [-1.515, 4.438, -7.928], [1.534, 4.428, -7.772], [0.002, 7.103, -7.759], [3.065, 1.778, -7.77], [0.011, 1.781, -7.76], [4.63, 6.197, -7.358], [6.147, 3.573, -7.359], [-1.561, 6.201, -7.289], [7.676, 0.879, -7.278], [4.624, 0.877, -7.236], [1.535, 6.227, -7.237], [3.11, 3.57, -7.203], [1.54, 0.84, -7.188], [-0.039, 3.575, -7.188], [1.552, 6.213, -5.339], [4.62, 0.9, -5.338], [3.082, 3.554, -5.318], [4.609, 6.218, -5.396], [7.682, 0.884, -5.369], [6.153, 3.546, -5.397], [-1.548, 6.209, -5.352], [1.541, 0.88, -5.31], [-0.005, 3.556, -5.31], [3.085, 7.099, -4.736], [6.153, 1.786, -4.736], [4.625, 4.445, -4.748], [-3.082, 7.09, -4.734], [-0.004, 1.772, -4.724], [-1.552, 4.44, -4.734], [-0.005, 7.099, -4.743], [3.08, 1.778, -4.716], [1.542, 4.44, -4.716], [3.076, 7.103, -2.836], [6.152, 1.776, -2.836], [4.614, 4.44, -2.836], [-3.076, 7.103, -2.836], [0.0, 1.776, -2.836], [-1.538, 4.44, -2.836], [0.0, 7.103, -2.836], [3.076, 1.776, -2.836], [1.538, 4.44, -2.836], [0.0, 0.0, -2.205], [7.69, 2.664, -2.205], [6.152, 5.327, -2.205], [-1.538, 7.991, -2.205], [1.538, 2.664, -2.205], [0.0, 5.327, -2.205], [1.538, 7.991, -2.205], [4.614, 2.664, -2.205], [3.076, 5.327, -2.205], [0.0, 0.0, -0.312], [7.69, 2.664, -0.312], [6.152, 5.327, -0.312], [-1.538, 7.991, -0.312], [1.538, 2.664, -0.312], [0.0, 5.327, -0.312], [1.538, 7.991, -0.312], [4.614, 2.664, -0.312], [3.076, 5.327, -0.312], [3.076, 7.103, 0.312], [6.152, 1.776, 0.312], [4.614, 4.44, 0.312], [-3.076, 7.103, 0.312], [0.0, 1.776, 0.312], [-1.538, 4.44, 0.312], [0.0, 7.103, 0.312], [3.076, 1.776, 0.312], [1.538, 4.44, 0.312], [3.076, 7.103, 2.199], [6.152, 1.776, 2.199], [4.614, 4.44, 2.199], [-3.076, 7.103, 2.199], [0.0, 1.776, 2.199], [-1.538, 4.44, 2.199], [0.0, 7.103, 2.199], [3.076, 1.776, 2.199], [1.538, 4.44, 2.199], [1.538, 6.215, 2.83], [4.614, 0.888, 2.83], [3.076, 3.552, 2.83], [4.614, 6.215, 2.83], [7.69, 0.888, 2.83], [6.152, 3.552, 2.83], [-1.538, 6.215, 2.83], [1.538, 0.888, 2.83], [0.0, 3.552, 2.83], [1.526, 6.214, 4.728], [4.61, 0.883, 4.734], [3.07, 3.556, 4.743], [4.613, 6.21, 4.729], [7.697, 0.88, 4.709], [6.156, 3.556, 4.735], [-1.534, 6.221, 4.725], [1.548, 0.891, 4.721], [-0.003, 3.567, 4.724], [3.065, 7.092, 5.341], [6.16, 1.766, 5.313], [4.613, 4.437, 5.365], [-3.071, 7.102, 5.339], [0.006, 1.785, 5.309], [-1.535, 4.459, 5.366], [-0.003, 7.097, 5.377], [3.079, 1.781, 5.362], [1.528, 4.45, 5.379], [0.01, 1.79, 7.171], [6.191, 1.748, 7.182], [-3.078, 7.103, 7.212], [3.061, 7.078, 7.227], [-1.544, 4.474, 7.273], [4.613, 4.429, 7.273], [1.522, 4.454, 7.286], [3.081, 1.784, 7.277], [-0.006, 7.1, 7.297], [9.214, 0.011, 7.754], [-1.509, 2.681, 7.791], [4.671, 2.637, 7.837], [1.51, 2.673, 7.885], [1.544, 7.98, 7.878], [-1.56, 7.992, 7.9], [6.122, 5.35, 7.928], [3.074, 5.314, 7.94], [-0.013, 5.333, 7.992], [9.166, 0.046, 9.587], [7.607, 2.706, 9.669], [1.358, 2.719, 9.725], [-1.592, 7.988, 9.747], [6.086, 5.405, 9.785], [2.996, 5.357, 9.799], [6.086, 0.123, 9.833], [5.865, 2.123, 9.912], [-0.061, 5.35, 10.025], [-0.094, 1.756, 10.323], [-3.162, 7.2, 10.311], [3.099, 7.135, 10.352], [-1.769, 4.41, 10.46], [1.58, 4.386, 10.476], [-0.112, 7.239, 10.507], [3.238, 2.02, 10.585], [4.598, 4.886, 11.371], [5.275, 2.705, 11.588], [6.426, 0.875, 12.142], [-0.125, 5.192, 12.38], [4.453, 7.775, 12.393], [1.953, 0.971, 12.688], [6.818, 3.777, 12.863], [1.936, 3.585, 12.934], [-0.466, 7.738, 12.975], [4.323, 2.472, 13.664], [-0.282, 2.353, 13.761], [-2.65, 6.339, 13.765], [2.319, 6.308, 13.754], [4.417, 5.042, 14.694], [6.702, 1.044, 14.747], [-0.259, 5.028, 14.865], [2.126, 1.086, 14.956], [6.667, 3.703, 15.655], [4.428, 7.733, 15.638], [2.099, 3.733, 15.688], [-0.173, 7.704, 15.67], [-0.205, 2.373, 16.568], [-2.528, 6.403, 16.561], [4.404, 2.389, 16.586], [2.118, 6.387, 16.523], [4.409, 5.062, 17.474], [6.723, 1.055, 17.483], [-0.219, 5.047, 17.501], [2.111, 1.059, 17.584], [6.715, 3.725, 18.376], [4.405, 7.716, 18.393], [2.102, 3.734, 18.416], [-0.197, 7.714, 18.413], [2.109, 6.39, 19.338], [4.405, 2.389, 19.317], [-2.524, 6.406, 19.341], [-0.192, 2.371, 19.338], [4.404, 5.068, 20.204], [6.722, 1.052, 20.206], [-0.205, 5.058, 20.195], [2.104, 1.065, 20.318], [-0.222, 7.749, 21.155], [2.12, 3.696, 21.156], [4.424, 7.728, 21.189], [6.694, 3.71, 21.034]]}, "structure_relaxed_in_r2scan": {"lattice_angstrom": [[9.227, 0.0, 0.0], [-4.614, 7.991, 0.0], [0.573, -1.603, 35.304]], "species": ["Rh", "Rh", "Rh", "Rh", "Sc", "Sc", "Sc", "Sc", "Rh", "Rh", "Rh", "Rh", "Sc", "Sc", "Sc", "Si", "Si", "Sc", "Si", "Si", "Si", "C", "C", "C", "C", "C", "C", "C", "C", "C", "Si", "Si", "Si", "Si", "Si", "Si", "Si", "Si", "Si", "C", "C", "C", "C", "C", "C", "C", "C", "C", "Si", "Si", "Si", "Si", "Si", "Si", "Si", "Si", "Si", "C", "C", "C", "C", "C", "C", "C", "C", "C", "Si", "Si", "Si", "Si", "Si", "Si", "Si", "Si", "Si", "C", "C", "C", "C", "C", "C", "C", "C", "C", "Si", "Si", "Si", "Si", "Si", "Si", "Si", "Si", "Si", "C", "C", "C", "C", "C", "C", "C", "C", "C", "Si", "Si", "Si", "Si", "Si", "Si", "Si", "Si", "Si", "C", "C", "C", "C", "C", "C", "C", "C", "C", "Si", "Si", "Si", "Si", "Si", "Si", "Si", "Si", "Si", "C", "C", "C", "C", "C", "C", "C", "C", "C", "Si", "Si", "Si", "Si", "Si", "Si", "Si", "Si", "Si", "C", "C", "C", "C", "C", "C", "C", "Si", "C", "Si", "Si", "Si", "Si", "Si", "Si", "Sc", "Sc", "C", "Sc", "Sc", "Rh", "Si", "Rh", "Rh", "Rh", "Sc", "Sc", "Sc", "Sc", "Rh", "Rh", "Rh", "Rh", "Sc", "Sc", "Sc", "Sc", "Rh", "Rh", "Rh", "Rh", "Sc", "Sc", "Sc", "Sc", "Rh", "Rh", "Rh", "Rh", "Sc", "Sc", "Sc", "Sc", "Rh", "Rh", "Rh", "Rh", "Sc", "Sc", "Sc", "Sc"], "cartesian_positions_angstrom": [[6.128, -0.015, -13.271], [3.834, 3.985, -13.274], [1.512, 0.024, -13.234], [-0.749, 3.952, -13.226], [-0.846, 6.611, -12.51], [6.116, 2.66, -12.403], [3.82, 6.625, -12.406], [1.551, 2.654, -12.098], [-3.096, 5.316, -11.674], [1.53, 5.552, -11.357], [4.045, 1.225, -11.361], [8.208, 1.185, -11.3], [4.268, 4.223, -10.192], [-3.321, 7.428, -10.169], [-1.37, 4.063, -10.166], [2.746, 7.263, -9.882], [6.132, 1.409, -9.88], [-0.043, 7.082, -9.847], [1.467, 4.09, -9.607], [2.743, 1.87, -9.604], [0.305, 1.946, -9.591], [3.072, 7.105, -7.963], [4.598, 4.427, -7.947], [6.153, 1.769, -7.962], [-3.055, 7.124, -7.929], [-1.506, 4.443, -7.928], [1.539, 4.42, -7.78], [0.009, 7.105, -7.754], [3.062, 1.782, -7.778], [0.014, 1.781, -7.77], [4.64, 6.199, -7.35], [6.154, 3.579, -7.348], [-1.554, 6.203, -7.279], [7.678, 0.879, -7.27], [4.627, 0.88, -7.233], [1.541, 6.225, -7.235], [3.118, 3.573, -7.197], [1.543, 0.84, -7.181], [-0.036, 3.575, -7.182], [1.556, 6.211, -5.342], [4.621, 0.902, -5.341], [3.085, 3.555, -5.319], [4.613, 6.219, -5.397], [7.684, 0.883, -5.369], [6.156, 3.547, -5.396], [-1.544, 6.21, -5.353], [1.542, 0.883, -5.309], [-0.001, 3.555, -5.31], [3.088, 7.098, -4.734], [6.154, 1.787, -4.734], [4.628, 4.446, -4.743], [-3.078, 7.09, -4.73], [-0.002, 1.773, -4.72], [-1.549, 4.443, -4.73], [-0.001, 7.101, -4.739], [3.082, 1.779, -4.714], [1.545, 4.441, -4.714], [3.076, 7.103, -2.836], [6.152, 1.776, -2.836], [4.614, 4.44, -2.836], [-3.076, 7.103, -2.836], [0.0, 1.776, -2.836], [-1.538, 4.44, -2.836], [0.0, 7.103, -2.836], [3.076, 1.776, -2.836], [1.538, 4.44, -2.836], [0.0, 0.0, -2.205], [7.69, 2.664, -2.205], [6.152, 5.327, -2.205], [-1.538, 7.991, -2.205], [1.538, 2.664, -2.205], [0.0, 5.327, -2.205], [1.538, 7.991, -2.205], [4.614, 2.664, -2.205], [3.076, 5.327, -2.205], [0.0, 0.0, -0.312], [7.69, 2.664, -0.312], [6.152, 5.327, -0.312], [-1.538, 7.991, -0.312], [1.538, 2.664, -0.312], [0.0, 5.327, -0.312], [1.538, 7.991, -0.312], [4.614, 2.664, -0.312], [3.076, 5.327, -0.312], [3.076, 7.103, 0.312], [6.152, 1.776, 0.312], [4.614, 4.44, 0.312], [-3.076, 7.103, 0.312], [0.0, 1.776, 0.312], [-1.538, 4.44, 0.312], [0.0, 7.103, 0.312], [3.076, 1.776, 0.312], [1.538, 4.44, 0.312], [3.076, 7.103, 2.199], [6.152, 1.776, 2.199], [4.614, 4.44, 2.199], [-3.076, 7.103, 2.199], [0.0, 1.776, 2.199], [-1.538, 4.44, 2.199], [0.0, 7.103, 2.199], [3.076, 1.776, 2.199], [1.538, 4.44, 2.199], [1.538, 6.215, 2.83], [4.614, 0.888, 2.83], [3.076, 3.552, 2.83], [4.614, 6.215, 2.83], [7.69, 0.888, 2.83], [6.152, 3.552, 2.83], [-1.538, 6.215, 2.83], [1.538, 0.888, 2.83], [0.0, 3.552, 2.83], [1.528, 6.215, 4.73], [4.611, 0.885, 4.737], [3.071, 3.559, 4.744], [4.61, 6.211, 4.732], [7.697, 0.88, 4.712], [6.156, 3.556, 4.738], [-1.534, 6.223, 4.728], [1.546, 0.891, 4.724], [-0.004, 3.566, 4.728], [3.063, 7.094, 5.339], [6.163, 1.767, 5.314], [4.613, 4.439, 5.364], [-3.074, 7.102, 5.336], [0.005, 1.787, 5.31], [-1.536, 4.46, 5.363], [-0.001, 7.099, 5.372], [3.077, 1.785, 5.358], [1.528, 4.45, 5.374], [0.006, 1.793, 7.174], [6.193, 1.755, 7.187], [-3.081, 7.107, 7.209], [3.055, 7.084, 7.23], [-1.544, 4.477, 7.278], [4.613, 4.436, 7.278], [1.521, 4.457, 7.286], [3.075, 1.786, 7.276], [-0.006, 7.103, 7.296], [9.212, 0.014, 7.747], [-1.509, 2.685, 7.797], [4.663, 2.641, 7.816], [1.506, 2.676, 7.886], [1.539, 7.988, 7.879], [-1.563, 7.995, 7.893], [6.121, 5.359, 7.925], [3.071, 5.318, 7.934], [-0.01, 5.338, 7.979], [9.157, 0.046, 9.574], [7.606, 2.716, 9.681], [1.35, 2.715, 9.734], [-1.601, 7.984, 9.741], [6.091, 5.42, 9.798], [2.99, 5.36, 9.805], [6.077, 0.13, 9.843], [5.884, 2.115, 9.926], [-0.056, 5.357, 10.036], [-0.102, 1.736, 10.339], [-3.184, 7.223, 10.329], [3.108, 7.144, 10.366], [-1.757, 4.424, 10.453], [1.585, 4.381, 10.487], [-0.118, 7.245, 10.511], [3.237, 2.012, 10.546], [4.598, 4.875, 11.349], [5.294, 2.709, 11.607], [6.4, 0.851, 12.145], [-0.109, 5.21, 12.353], [4.456, 7.777, 12.409], [1.962, 0.945, 12.646], [6.849, 3.767, 12.834], [1.926, 3.579, 12.928], [-0.484, 7.729, 13.001], [4.3, 2.449, 13.62], [-0.283, 2.358, 13.722], [-2.646, 6.316, 13.76], [2.343, 6.298, 13.793], [4.425, 5.01, 14.724], [6.694, 1.044, 14.771], [-0.224, 5.041, 14.864], [2.107, 1.057, 14.927], [6.68, 3.692, 15.627], [4.433, 7.741, 15.634], [2.094, 3.722, 15.69], [-0.164, 7.698, 15.678], [-0.193, 2.375, 16.569], [-2.515, 6.394, 16.568], [4.403, 2.38, 16.582], [2.118, 6.382, 16.552], [4.414, 5.066, 17.47], [6.738, 1.053, 17.482], [-0.219, 5.04, 17.497], [2.111, 1.055, 17.566], [6.717, 3.718, 18.357], [4.413, 7.716, 18.388], [2.105, 3.733, 18.419], [-0.191, 7.709, 18.421], [2.112, 6.386, 19.357], [4.405, 2.385, 19.308], [-2.523, 6.405, 19.332], [-0.19, 2.37, 19.334], [4.407, 5.066, 20.196], [6.73, 1.043, 20.197], [-0.211, 5.047, 20.188], [2.106, 1.055, 20.304], [-0.236, 7.744, 21.163], [2.115, 3.669, 21.168], [4.439, 7.731, 21.189], [6.681, 3.706, 21.033]]}}, {"contact_face": "(110)", "contact_strains_percent": [4.8, -6.1], "area_angstrom2": 57.4, "formula": "C56Rh24Sc23Si63", "electron_barrier_eV": 1.46, "hole_barrier_eV": 1.68, "interface_energy_J_per_m2": 1.5, "rough_electron_barrier_at_the_opposite_face_eV": 1.62, "k_mesh": [6, 4, 1], "largest_force_eV_per_angstrom": 0.066, "relaxation_settled": true, "thickest_mixed_layer_angstrom": 0.6, "contact_atoms": 47, "contact_atoms_over_3.6_angstrom_from_the_semiconductors": 28, "structure_from_the_learned_potential": {"lattice_angstrom": [[0.0, 5.327, 0.0], [-10.765, -2.664, 0.0], [4.278, -0.621, 35.879]], "species": ["Sc", "Rh", "Rh", "Sc", "Rh", "Rh", "Sc", "Sc", "Sc", "Sc", "Sc", "Rh", "Rh", "Rh", "Rh", "Sc", "Si", "Si", "Si", "Si", "Si", "Si", "C", "C", "C", "C", "C", "C", "C", "Si", "Si", "Si", "Si", "Si", "Si", "Si", "C", "C", "C", "C", "C", "C", "C", "Si", "Si", "Si", "Si", "Si", "Si", "Si", "C", "C", "C", "C", "C", "C", "C", "Si", "Si", "Si", "Si", "Si", "Si", "Si", "C", "C", "C", "C", "C", "C", "C", "Si", "Si", "Si", "Si", "Si", "Si", "Si", "C", "C", "C", "C", "C", "C", "C", "Si", "Si", "Si", "Si", "Si", "Si", "Si", "C", "C", "C", "C", "C", "C", "C", "Si", "Si", "Si", "Si", "Si", "Si", "Si", "C", "C", "C", "C", "C", "C", "C", "Si", "Si", "Si", "Si", "Si", "Si", "Si", "C", "C", "C", "C", "C", "C", "C", "Si", "Si", "Si", "Si", "Si", "Si", "Si", "Rh", "Sc", "Sc", "Rh", "Sc", "Rh", "Rh", "Si", "Rh", "Rh", "Sc", "Rh", "Sc", "Rh", "Sc", "Sc", "Sc", "Sc", "Sc", "Sc", "Rh", "Rh", "Rh", "Rh", "Sc", "Sc", "Sc", "Sc", "Rh", "Rh", "Rh", "Rh"], "cartesian_positions_angstrom": [[-1.122, 1.289, -14.189], [-6.453, 0.048, -14.215], [-9.112, -2.101, -14.145], [-3.655, -0.864, -14.044], [-3.787, 1.815, -13.931], [-0.963, 3.982, -13.925], [-6.444, 2.8, -13.804], [-9.081, 0.5, -13.701], [-5.332, 0.49, -12.0], [-10.384, -2.34, -11.901], [-2.13, 2.797, -11.762], [-2.658, 0.071, -11.527], [-7.698, 1.814, -11.485], [-4.917, 3.101, -11.264], [-10.269, 0.427, -11.134], [-7.736, -0.894, -10.305], [-1.152, 4.636, -9.81], [-3.528, 1.592, -9.796], [-6.093, 1.659, -9.727], [-4.633, -0.606, -9.689], [-9.236, 1.949, -9.689], [-10.668, -1.178, -9.593], [-7.693, -0.889, -7.94], [-1.508, 4.438, -7.928], [-3.109, 1.765, -7.915], [-6.163, 1.778, -7.851], [-4.609, -0.869, -7.846], [-9.216, 1.775, -7.828], [-10.766, -0.906, -7.783], [-3.062, 3.548, -7.299], [-6.186, 3.571, -7.274], [-7.688, 0.842, -7.256], [-1.561, 0.878, -7.251], [-9.176, -1.766, -7.221], [-10.757, 0.886, -7.228], [-4.626, 0.899, -7.2], [-1.552, 0.883, -5.358], [-9.22, -1.775, -5.333], [-10.767, 0.891, -5.345], [-6.151, 3.553, -5.363], [-7.688, 0.884, -5.353], [-3.068, 3.548, -5.386], [-4.616, 0.891, -5.332], [-10.766, -0.892, -4.726], [-7.683, -0.887, -4.721], [-9.222, 1.775, -4.72], [-4.613, -0.894, -4.731], [-6.158, 1.78, -4.722], [-1.542, 4.437, -4.724], [-3.078, 1.779, -4.722], [-10.765, -0.888, -2.836], [-7.69, -0.888, -2.836], [-9.227, 1.776, -2.836], [-4.614, -0.888, -2.836], [-6.152, 1.776, -2.836], [-1.538, 4.44, -2.836], [-3.076, 1.776, -2.836], [-9.227, 0.0, -2.205], [-6.152, 0.0, -2.205], [-7.69, 2.664, -2.205], [-3.076, 0.0, -2.205], [-4.614, 2.664, -2.205], [0.0, 0.0, -2.205], [-1.538, 2.664, -2.205], [-9.227, 0.0, -0.312], [-6.152, 0.0, -0.312], [-7.69, 2.664, -0.312], [-3.076, 0.0, -0.312], [-4.614, 2.664, -0.312], [0.0, 0.0, -0.312], [-1.538, 2.664, -0.312], [-10.765, -0.888, 0.312], [-7.69, -0.888, 0.312], [-9.227, 1.776, 0.312], [-4.614, -0.888, 0.312], [-6.152, 1.776, 0.312], [-1.538, 4.44, 0.312], [-3.076, 1.776, 0.312], [-10.765, -0.888, 2.199], [-7.69, -0.888, 2.199], [-9.227, 1.776, 2.199], [-4.614, -0.888, 2.199], [-6.152, 1.776, 2.199], [-1.538, 4.44, 2.199], [-3.076, 1.776, 2.199], [-1.538, 0.888, 2.83], [-9.227, -1.776, 2.83], [-10.765, 0.888, 2.83], [-6.152, 3.552, 2.83], [-7.69, 0.888, 2.83], [-3.076, 3.552, 2.83], [-4.614, 0.888, 2.83], [-1.53, 0.88, 4.726], [-9.227, -1.774, 4.738], [-10.76, 0.886, 4.738], [-6.156, 3.556, 4.722], [-7.696, 0.884, 4.727], [-3.07, 3.555, 4.722], [-4.616, 0.901, 4.719], [-10.768, -0.89, 5.367], [-7.689, -0.889, 5.364], [-9.223, 1.782, 5.365], [-4.614, -0.874, 5.321], [-6.169, 1.778, 5.336], [-1.532, 4.431, 5.363], [-3.061, 1.775, 5.332], [-4.615, -0.87, 7.193], [-3.057, 1.769, 7.213], [-6.18, 1.78, 7.223], [-0.007, 1.769, 7.269], [-9.214, 1.79, 7.268], [-1.53, 4.42, 7.266], [-7.684, -0.88, 7.272], [-4.618, 2.663, 7.735], [-3.074, -0.006, 7.844], [-9.236, 0.01, 7.874], [-6.136, 0.016, 7.87], [-10.762, 2.652, 7.905], [-1.54, 2.649, 7.926], [-7.688, 2.687, 7.933], [-4.631, 2.642, 9.552], [-3.091, -0.021, 9.737], [-9.249, 0.026, 9.74], [-10.761, 2.63, 9.8], [-6.096, 0.037, 9.803], [-1.559, 2.63, 9.906], [-7.673, 2.733, 9.933], [-4.577, -1.023, 10.3], [-3.214, 1.762, 10.349], [-6.058, 1.835, 10.43], [-7.697, -0.702, 10.464], [-10.707, -0.94, 10.481], [-9.229, 1.752, 10.502], [-1.559, 4.472, 10.501], [-4.503, 2.922, 12.442], [-7.529, 2.978, 12.638], [-1.858, 2.158, 12.681], [-7.974, 0.376, 12.681], [-4.988, 0.244, 12.686], [-10.207, -1.457, 12.806], [-1.882, 4.736, 12.845], [-10.254, 1.327, 13.046], [-6.214, -1.045, 14.856], [-3.457, 1.055, 14.903], [-3.52, 3.699, 14.901], [-8.909, 2.216, 14.978], [-8.875, -0.442, 15.002], [-0.741, 3.013, 15.058], [-0.786, 0.347, 15.073], [-6.192, 1.632, 15.019], [-10.219, 1.308, 17.312], [-7.496, 3.285, 17.296], [-2.184, 2.013, 17.291], [-4.807, -0.013, 17.248], [-10.203, -1.359, 17.308], [-7.515, 0.62, 17.26], [-2.146, 4.662, 17.27], [-4.854, 2.661, 17.229], [-8.87, -0.356, 19.523], [-6.128, 1.572, 19.58], [-0.805, 0.373, 19.583], [-3.514, 3.674, 19.566], [-8.871, 2.286, 19.57], [-6.183, -1.042, 19.568], [-0.8, 3.004, 19.589], [-3.488, 1.012, 19.548]]}, "structure_relaxed_in_r2scan": {"lattice_angstrom": [[0.0, 5.327, 0.0], [-10.765, -2.664, 0.0], [4.28, -0.614, 35.884]], "species": ["Sc", "Rh", "Rh", "Sc", "Rh", "Rh", "Sc", "Sc", "Sc", "Sc", "Sc", "Rh", "Rh", "Rh", "Rh", "Sc", "Si", "Si", "Si", "Si", "Si", "Si", "C", "C", "C", "C", "C", "C", "C", "Si", "Si", "Si", "Si", "Si", "Si", "Si", "C", "C", "C", "C", "C", "C", "C", "Si", "Si", "Si", "Si", "Si", "Si", "Si", "C", "C", "C", "C", "C", "C", "C", "Si", "Si", "Si", "Si", "Si", "Si", "Si", "C", "C", "C", "C", "C", "C", "C", "Si", "Si", "Si", "Si", "Si", "Si", "Si", "C", "C", "C", "C", "C", "C", "C", "Si", "Si", "Si", "Si", "Si", "Si", "Si", "C", "C", "C", "C", "C", "C", "C", "Si", "Si", "Si", "Si", "Si", "Si", "Si", "C", "C", "C", "C", "C", "C", "C", "Si", "Si", "Si", "Si", "Si", "Si", "Si", "C", "C", "C", "C", "C", "C", "C", "Si", "Si", "Si", "Si", "Si", "Si", "Si", "Rh", "Sc", "Sc", "Rh", "Sc", "Rh", "Rh", "Si", "Rh", "Rh", "Sc", "Rh", "Sc", "Rh", "Sc", "Sc", "Sc", "Sc", "Sc", "Sc", "Rh", "Rh", "Rh", "Rh", "Sc", "Sc", "Sc", "Sc", "Rh", "Rh", "Rh", "Rh"], "cartesian_positions_angstrom": [[-1.134, 1.265, -14.154], [-6.446, 0.021, -14.212], [-9.107, -2.115, -14.142], [-3.654, -0.864, -14.041], [-3.804, 1.809, -13.918], [-0.974, 3.959, -13.93], [-6.447, 2.776, -13.772], [-9.093, 0.48, -13.662], [-5.344, 0.455, -11.998], [-10.354, -2.296, -11.891], [-2.143, 2.821, -11.741], [-2.617, 0.1, -11.542], [-7.703, 1.81, -11.446], [-4.932, 3.057, -11.232], [-10.301, 0.487, -11.122], [-7.752, -0.906, -10.3], [-1.137, 4.662, -9.815], [-3.542, 1.569, -9.806], [-6.1, 1.625, -9.716], [-4.655, -0.628, -9.684], [-9.237, 1.959, -9.676], [-10.67, -1.136, -9.6], [-7.692, -0.888, -7.925], [-1.5, 4.444, -7.934], [-3.107, 1.759, -7.929], [-6.155, 1.774, -7.849], [-4.601, -0.868, -7.843], [-9.211, 1.783, -7.824], [-10.765, -0.898, -7.783], [-3.056, 3.545, -7.31], [-6.182, 3.568, -7.276], [-7.685, 0.848, -7.256], [-1.557, 0.879, -7.253], [-9.179, -1.761, -7.217], [-10.753, 0.893, -7.232], [-4.619, 0.898, -7.198], [-1.553, 0.885, -5.355], [-9.22, -1.773, -5.327], [-10.767, 0.893, -5.343], [-6.15, 3.553, -5.36], [-7.688, 0.886, -5.348], [-3.067, 3.547, -5.386], [-4.615, 0.892, -5.326], [-10.767, -0.889, -4.728], [-7.683, -0.885, -4.721], [-9.222, 1.776, -4.723], [-4.612, -0.894, -4.735], [-6.158, 1.781, -4.725], [-1.542, 4.438, -4.729], [-3.076, 1.78, -4.724], [-10.765, -0.888, -2.836], [-7.69, -0.888, -2.836], [-9.227, 1.776, -2.836], [-4.614, -0.888, -2.836], [-6.152, 1.776, -2.836], [-1.538, 4.44, -2.836], [-3.076, 1.776, -2.836], [-9.227, 0.0, -2.205], [-6.152, 0.0, -2.205], [-7.69, 2.664, -2.205], [-3.076, 0.0, -2.205], [-4.614, 2.664, -2.205], [0.0, 0.0, -2.205], [-1.538, 2.664, -2.205], [-9.227, 0.0, -0.312], [-6.152, 0.0, -0.312], [-7.69, 2.664, -0.312], [-3.076, 0.0, -0.312], [-4.614, 2.664, -0.312], [0.0, 0.0, -0.312], [-1.538, 2.664, -0.312], [-10.765, -0.888, 0.312], [-7.69, -0.888, 0.312], [-9.227, 1.776, 0.312], [-4.614, -0.888, 0.312], [-6.152, 1.776, 0.312], [-1.538, 4.44, 0.312], [-3.076, 1.776, 0.312], [-10.765, -0.888, 2.199], [-7.69, -0.888, 2.199], [-9.227, 1.776, 2.199], [-4.614, -0.888, 2.199], [-6.152, 1.776, 2.199], [-1.538, 4.44, 2.199], [-3.076, 1.776, 2.199], [-1.538, 0.888, 2.83], [-9.227, -1.776, 2.83], [-10.765, 0.888, 2.83], [-6.152, 3.552, 2.83], [-7.69, 0.888, 2.83], [-3.076, 3.552, 2.83], [-4.614, 0.888, 2.83], [-1.529, 0.88, 4.722], [-9.227, -1.773, 4.737], [-10.76, 0.887, 4.738], [-6.157, 3.556, 4.719], [-7.698, 0.884, 4.724], [-3.072, 3.555, 4.717], [-4.617, 0.902, 4.716], [-10.769, -0.889, 5.368], [-7.689, -0.888, 5.365], [-9.222, 1.783, 5.368], [-4.616, -0.874, 5.318], [-6.172, 1.778, 5.335], [-1.534, 4.432, 5.361], [-3.06, 1.776, 5.331], [-4.616, -0.868, 7.182], [-3.056, 1.772, 7.206], [-6.181, 1.783, 7.218], [-0.007, 1.773, 7.265], [-9.214, 1.791, 7.269], [-1.535, 4.424, 7.261], [-7.682, -0.878, 7.276], [-4.617, 2.666, 7.726], [-3.081, -0.002, 7.842], [-9.236, 0.012, 7.881], [-6.129, 0.021, 7.872], [-10.765, 2.654, 7.9], [-1.542, 2.652, 7.93], [-7.685, 2.688, 7.939], [-4.633, 2.649, 9.527], [-3.102, -0.012, 9.729], [-9.248, 0.032, 9.747], [-10.764, 2.636, 9.785], [-6.097, 0.038, 9.794], [-1.557, 2.638, 9.899], [-7.671, 2.734, 9.949], [-4.577, -1.028, 10.305], [-3.225, 1.772, 10.345], [-6.038, 1.84, 10.437], [-7.688, -0.692, 10.472], [-10.706, -0.938, 10.486], [-9.244, 1.761, 10.489], [-1.569, 4.485, 10.496], [-4.504, 2.868, 12.433], [-7.557, 2.977, 12.611], [-1.844, 2.156, 12.625], [-7.945, 0.37, 12.703], [-5.011, 0.201, 12.659], [-10.212, -1.471, 12.824], [-1.858, 4.732, 12.845], [-10.239, 1.336, 13.054], [-6.203, -1.046, 14.863], [-3.46, 1.042, 14.914], [-3.506, 3.688, 14.876], [-8.897, 2.223, 14.986], [-8.879, -0.435, 15.001], [-0.747, 3.002, 15.063], [-0.784, 0.341, 15.063], [-6.186, 1.636, 15.001], [-10.222, 1.305, 17.317], [-7.494, 3.276, 17.301], [-2.186, 2.008, 17.285], [-4.82, -0.033, 17.232], [-10.209, -1.364, 17.319], [-7.515, 0.614, 17.264], [-2.148, 4.659, 17.279], [-4.848, 2.643, 17.237], [-8.866, -0.364, 19.533], [-6.124, 1.555, 19.604], [-0.812, 0.373, 19.605], [-3.52, 3.669, 19.581], [-8.87, 2.285, 19.578], [-6.184, -1.054, 19.578], [-0.8, 2.997, 19.596], [-3.484, 1.007, 19.538]]}}, {"contact_face": "(110)", "contact_strains_percent": [6.7, -5.2], "area_angstrom2": 73.7, "formula": "C72Rh31Sc30Si79", "electron_barrier_eV": 1.4, "hole_barrier_eV": 1.74, "interface_energy_J_per_m2": 1.59, "rough_electron_barrier_at_the_opposite_face_eV": 2.01, "k_mesh": [4, 4, 1], "largest_force_eV_per_angstrom": 0.075, "relaxation_settled": true, "thickest_mixed_layer_angstrom": 0.0, "contact_atoms": 61, "contact_atoms_over_3.6_angstrom_from_the_semiconductors": 40, "structure_from_the_learned_potential": {"lattice_angstrom": [[-1.538, 7.991, 0.0], [-9.227, 0.0, 0.0], [-0.318, -0.958, 35.705]], "species": ["Sc", "Rh", "Sc", "Rh", "Rh", "Sc", "Rh", "Rh", "Sc", "Sc", "Sc", "Sc", "Rh", "Rh", "Sc", "Sc", "Rh", "Rh", "Rh", "Sc", "Si", "Rh", "Si", "Si", "Si", "Si", "Si", "Si", "C", "C", "C", "C", "C", "C", "C", "C", "C", "Si", "Si", "Si", "Si", "Si", "Si", "Si", "Si", "Si", "C", "C", "C", "C", "C", "C", "C", "C", "C", "Si", "Si", "Si", "Si", "Si", "Si", "Si", "Si", "Si", "C", "C", "C", "C", "C", "C", "C", "C", "C", "Si", "Si", "Si", "Si", "Si", "Si", "Si", "Si", "Si", "C", "C", "C", "C", "C", "C", "C", "C", "C", "Si", "Si", "Si", "Si", "Si", "Si", "Si", "Si", "Si", "C", "C", "C", "C", "C", "C", "C", "C", "C", "Si", "Si", "Si", "Si", "Si", "Si", "Si", "Si", "Si", "C", "C", "C", "C", "C", "C", "C", "C", "C", "Si", "Si", "Si", "Si", "Si", "Si", "Si", "Si", "Si", "C", "C", "C", "C", "C", "C", "C", "C", "C", "Si", "Si", "Si", "Si", "Si", "Si", "Si", "Si", "Si", "C", "C", "C", "C", "C", "C", "C", "C", "C", "Si", "Si", "Si", "Si", "Si", "Si", "Si", "Si", "Si", "Rh", "Rh", "Rh", "Sc", "Sc", "Sc", "Rh", "Sc", "Sc", "Rh", "Sc", "Rh", "Rh", "Sc", "Rh", "Sc", "Rh", "Rh", "Sc", "Sc", "Sc", "Sc", "Sc", "Sc", "Sc", "Rh", "Rh", "Rh", "Rh", "Rh", "Sc", "Sc", "Sc", "Sc", "Sc", "Rh", "Rh", "Rh", "Rh", "Rh"], "cartesian_positions_angstrom": [[-5.98, 6.054, -14.113], [-3.318, 7.015, -14.058], [-9.858, 7.586, -14.022], [-0.484, 2.117, -14.002], [-4.556, 3.825, -14.0], [-1.976, 4.449, -13.921], [-5.779, 0.348, -13.913], [-8.52, 5.119, -13.909], [-3.381, 1.492, -13.868], [-7.009, 2.689, -13.848], [-1.232, 0.683, -11.96], [-4.066, 5.806, -11.884], [-1.29, 6.044, -11.753], [-6.28, 4.039, -11.728], [-7.777, 6.654, -11.715], [-9.112, 3.615, -11.652], [-7.87, 0.977, -11.558], [-3.878, 0.232, -11.468], [-3.419, 3.238, -11.207], [-5.801, 1.783, -10.248], [-2.088, 4.792, -9.858], [-3.098, 7.118, -9.81], [-9.817, 7.237, -9.796], [-2.748, 1.535, -9.757], [-7.302, 4.818, -9.745], [-5.875, 6.814, -9.666], [-4.71, 4.551, -9.663], [-9.42, 1.45, -9.663], [-1.586, 4.466, -7.983], [-6.124, 1.768, -7.936], [-9.271, 7.108, -7.933], [-7.668, 4.457, -7.916], [-3.036, 1.75, -7.879], [-9.226, 1.77, -7.837], [-6.124, 7.097, -7.821], [-4.622, 4.419, -7.797], [-3.096, 7.102, -7.694], [-9.245, 3.58, -7.356], [-7.644, 0.902, -7.29], [-7.706, 6.239, -7.287], [-4.615, 0.898, -7.271], [-6.159, 3.502, -7.256], [-3.069, 3.531, -7.264], [-1.561, 6.217, -7.225], [-4.607, 6.206, -7.158], [-1.535, 0.867, -7.165], [-1.528, 6.203, -5.336], [-1.533, 0.895, -5.301], [-3.068, 3.547, -5.362], [-7.701, 6.225, -5.378], [-7.685, 0.883, -5.371], [-9.232, 3.564, -5.414], [-4.622, 6.205, -5.293], [-4.605, 0.891, -5.357], [-6.162, 3.546, -5.352], [-9.229, 7.105, -4.728], [-9.217, 1.786, -4.738], [-1.531, 4.434, -4.731], [-6.159, 7.106, -4.725], [-6.151, 1.771, -4.734], [-7.696, 4.445, -4.746], [-3.072, 7.097, -4.714], [-3.075, 1.776, -4.717], [-4.619, 4.427, -4.721], [-9.227, 7.103, -2.836], [-9.227, 1.776, -2.836], [-1.538, 4.44, -2.836], [-6.152, 7.103, -2.836], [-6.152, 1.776, -2.836], [-7.69, 4.44, -2.836], [-3.076, 7.103, -2.836], [-3.076, 1.776, -2.836], [-4.614, 4.44, -2.836], [-6.152, 0.0, -2.205], [-7.69, 2.664, -2.205], [-9.227, 5.327, -2.205], [-3.076, 0.0, -2.205], [-4.614, 2.664, -2.205], [-6.152, 5.327, -2.205], [0.0, 0.0, -2.205], [-1.538, 2.664, -2.205], [-3.076, 5.327, -2.205], [-6.152, 0.0, -0.312], [-7.69, 2.664, -0.312], [-9.227, 5.327, -0.312], [-3.076, 0.0, -0.312], [-4.614, 2.664, -0.312], [-6.152, 5.327, -0.312], [0.0, 0.0, -0.312], [-1.538, 2.664, -0.312], [-3.076, 5.327, -0.312], [-9.227, 7.103, 0.312], [-9.227, 1.776, 0.312], [-1.538, 4.44, 0.312], [-6.152, 7.103, 0.312], [-6.152, 1.776, 0.312], [-7.69, 4.44, 0.312], [-3.076, 7.103, 0.312], [-3.076, 1.776, 0.312], [-4.614, 4.44, 0.312], [-9.227, 7.103, 2.199], [-9.227, 1.776, 2.199], [-1.538, 4.44, 2.199], [-6.152, 7.103, 2.199], [-6.152, 1.776, 2.199], [-7.69, 4.44, 2.199], [-3.076, 7.103, 2.199], [-3.076, 1.776, 2.199], [-4.614, 4.44, 2.199], [-1.538, 6.215, 2.83], [-1.538, 0.888, 2.83], [-3.076, 3.552, 2.83], [-7.69, 6.215, 2.83], [-7.69, 0.888, 2.83], [-9.227, 3.552, 2.83], [-4.614, 6.215, 2.83], [-4.614, 0.888, 2.83], [-6.152, 3.552, 2.83], [-1.544, 6.216, 4.725], [-1.534, 0.893, 4.732], [-3.08, 3.549, 4.729], [-7.686, 6.213, 4.735], [-7.695, 0.892, 4.723], [-9.222, 3.549, 4.734], [-4.608, 6.223, 4.723], [-4.614, 0.885, 4.735], [-6.15, 3.557, 4.718], [-9.234, 7.107, 5.332], [-9.226, 1.776, 5.371], [-1.538, 4.435, 5.338], [-6.143, 7.096, 5.358], [-6.159, 1.784, 5.333], [-7.681, 4.433, 5.36], [-3.077, 7.113, 5.357], [-3.072, 1.771, 5.355], [-4.619, 4.45, 5.339], [-9.23, 7.115, 7.209], [-6.16, 1.795, 7.212], [-1.532, 4.439, 7.22], [-4.623, 4.458, 7.223], [-3.071, 1.772, 7.255], [-3.085, 7.117, 7.259], [-6.139, 7.089, 7.264], [-7.678, 4.419, 7.268], [-9.234, 1.77, 7.289], [-6.145, 0.018, 7.794], [-4.616, 2.685, 7.809], [-9.217, 5.34, 7.817], [-3.073, 5.329, 7.827], [-1.545, 2.68, 7.894], [-1.538, 7.972, 7.898], [-4.62, 7.995, 7.921], [-6.154, 5.312, 7.924], [-7.694, 2.64, 7.923], [-6.114, 0.061, 9.642], [-4.609, 2.722, 9.661], [-9.184, 5.378, 9.68], [-3.061, 5.326, 9.693], [-1.56, 2.71, 9.831], [-1.544, 7.924, 9.828], [-7.722, 2.587, 9.88], [-6.178, 5.285, 9.899], [-3.109, 0.01, 9.907], [-9.089, 7.149, 10.364], [-1.466, 4.548, 10.37], [-6.042, 1.792, 10.385], [-3.152, 1.853, 10.426], [-6.274, 7.104, 10.446], [-4.536, 4.441, 10.458], [-7.809, 4.38, 10.465], [-3.104, 7.026, 10.474], [-9.336, 1.688, 10.514], [-4.845, 2.49, 12.547], [-7.686, 7.501, 12.582], [-3.642, 5.57, 12.621], [-6.246, 5.178, 12.642], [-3.28, 0.125, 12.643], [-7.554, 2.141, 12.686], [-8.919, 4.492, 12.711], [-2.184, 3.301, 12.751], [-10.425, 6.818, 12.763], [-0.767, 1.204, 12.851], [-5.454, 1.119, 14.84], [-6.847, 3.571, 14.898], [-5.611, 6.69, 14.903], [-8.255, 5.998, 14.906], [-1.648, 5.099, 14.937], [-4.234, 4.245, 14.938], [-8.086, 0.368, 14.938], [-2.844, 1.83, 14.957], [-9.451, 2.783, 15.027], [-3.018, 7.454, 15.062], [-3.498, 0.333, 17.216], [-7.449, 1.905, 17.191], [-2.238, 3.504, 17.235], [-6.238, 5.127, 17.189], [-10.229, 6.709, 17.232], [-3.633, 5.908, 17.225], [-7.614, 7.518, 17.187], [-0.85, 1.114, 17.231], [-4.865, 2.716, 17.194], [-8.841, 4.325, 17.204], [-5.485, 1.134, 19.448], [-9.426, 2.696, 19.506], [-4.238, 4.343, 19.446], [-8.236, 5.892, 19.424], [-3.036, 7.566, 19.495], [-5.641, 6.768, 19.486], [-8.056, 0.28, 19.462], [-2.868, 1.956, 19.488], [-6.858, 3.494, 19.454], [-1.622, 5.088, 19.478]]}, "structure_relaxed_in_r2scan": {"lattice_angstrom": [[-1.538, 7.991, 0.0], [-9.227, 0.0, 0.0], [-0.298, -0.961, 35.695]], "species": ["Sc", "Rh", "Sc", "Rh", "Rh", "Sc", "Rh", "Rh", "Sc", "Sc", "Sc", "Sc", "Rh", "Rh", "Sc", "Sc", "Rh", "Rh", "Rh", "Sc", "Si", "Rh", "Si", "Si", "Si", "Si", "Si", "Si", "C", "C", "C", "C", "C", "C", "C", "C", "C", "Si", "Si", "Si", "Si", "Si", "Si", "Si", "Si", "Si", "C", "C", "C", "C", "C", "C", "C", "C", "C", "Si", "Si", "Si", "Si", "Si", "Si", "Si", "Si", "Si", "C", "C", "C", "C", "C", "C", "C", "C", "C", "Si", "Si", "Si", "Si", "Si", "Si", "Si", "Si", "Si", "C", "C", "C", "C", "C", "C", "C", "C", "C", "Si", "Si", "Si", "Si", "Si", "Si", "Si", "Si", "Si", "C", "C", "C", "C", "C", "C", "C", "C", "C", "Si", "Si", "Si", "Si", "Si", "Si", "Si", "Si", "Si", "C", "C", "C", "C", "C", "C", "C", "C", "C", "Si", "Si", "Si", "Si", "Si", "Si", "Si", "Si", "Si", "C", "C", "C", "C", "C", "C", "C", "C", "C", "Si", "Si", "Si", "Si", "Si", "Si", "Si", "Si", "Si", "C", "C", "C", "C", "C", "C", "C", "C", "C", "Si", "Si", "Si", "Si", "Si", "Si", "Si", "Si", "Si", "Rh", "Rh", "Rh", "Sc", "Sc", "Sc", "Rh", "Sc", "Sc", "Rh", "Sc", "Rh", "Rh", "Sc", "Rh", "Sc", "Rh", "Rh", "Sc", "Sc", "Sc", "Sc", "Sc", "Sc", "Sc", "Rh", "Rh", "Rh", "Rh", "Rh", "Sc", "Sc", "Sc", "Sc", "Sc", "Rh", "Rh", "Rh", "Rh", "Rh"], "cartesian_positions_angstrom": [[-5.994, 6.061, -14.088], [-3.337, 7.026, -14.058], [-9.865, 7.573, -14.01], [-0.491, 2.118, -14.015], [-4.545, 3.828, -14.024], [-1.975, 4.453, -13.915], [-5.792, 0.366, -13.909], [-8.519, 5.115, -13.922], [-3.388, 1.498, -13.86], [-7.026, 2.699, -13.806], [-1.236, 0.717, -11.955], [-4.071, 5.837, -11.88], [-1.297, 6.002, -11.736], [-6.231, 4.109, -11.794], [-7.812, 6.637, -11.695], [-9.132, 3.6, -11.603], [-7.873, 0.903, -11.575], [-3.906, 0.243, -11.448], [-3.395, 3.281, -11.199], [-5.837, 1.825, -10.278], [-2.097, 4.809, -9.824], [-3.081, 7.103, -9.808], [-9.847, 7.241, -9.769], [-2.778, 1.568, -9.758], [-7.26, 4.807, -9.747], [-5.904, 6.819, -9.666], [-4.699, 4.551, -9.642], [-9.424, 1.442, -9.666], [-1.581, 4.468, -7.974], [-6.129, 1.766, -7.942], [-9.273, 7.101, -7.929], [-7.655, 4.454, -7.922], [-3.037, 1.753, -7.884], [-9.23, 1.764, -7.841], [-6.124, 7.09, -7.822], [-4.616, 4.423, -7.788], [-3.1, 7.102, -7.701], [-9.24, 3.574, -7.358], [-7.649, 0.899, -7.289], [-7.704, 6.233, -7.28], [-4.617, 0.897, -7.28], [-6.151, 3.497, -7.249], [-3.064, 3.532, -7.256], [-1.564, 6.219, -7.221], [-4.61, 6.208, -7.155], [-1.538, 0.869, -7.17], [-1.529, 6.204, -5.329], [-1.533, 0.895, -5.301], [-3.065, 3.546, -5.356], [-7.698, 6.222, -5.372], [-7.682, 0.882, -5.368], [-9.228, 3.562, -5.413], [-4.62, 6.204, -5.289], [-4.603, 0.891, -5.36], [-6.16, 3.543, -5.348], [-9.227, 7.105, -4.728], [-9.216, 1.785, -4.74], [-1.528, 4.434, -4.731], [-6.158, 7.107, -4.726], [-6.149, 1.769, -4.732], [-7.695, 4.442, -4.746], [-3.072, 7.098, -4.712], [-3.075, 1.776, -4.718], [-4.618, 4.426, -4.721], [-9.227, 7.103, -2.836], [-9.227, 1.776, -2.836], [-1.538, 4.44, -2.836], [-6.152, 7.103, -2.836], [-6.152, 1.776, -2.836], [-7.69, 4.44, -2.836], [-3.076, 7.103, -2.836], [-3.076, 1.776, -2.836], [-4.614, 4.44, -2.836], [-6.152, 0.0, -2.205], [-7.69, 2.664, -2.205], [-9.227, 5.327, -2.205], [-3.076, 0.0, -2.205], [-4.614, 2.664, -2.205], [-6.152, 5.327, -2.205], [0.0, 0.0, -2.205], [-1.538, 2.664, -2.205], [-3.076, 5.327, -2.205], [-6.152, 0.0, -0.312], [-7.69, 2.664, -0.312], [-9.227, 5.327, -0.312], [-3.076, 0.0, -0.312], [-4.614, 2.664, -0.312], [-6.152, 5.327, -0.312], [0.0, 0.0, -0.312], [-1.538, 2.664, -0.312], [-3.076, 5.327, -0.312], [-9.227, 7.103, 0.312], [-9.227, 1.776, 0.312], [-1.538, 4.44, 0.312], [-6.152, 7.103, 0.312], [-6.152, 1.776, 0.312], [-7.69, 4.44, 0.312], [-3.076, 7.103, 0.312], [-3.076, 1.776, 0.312], [-4.614, 4.44, 0.312], [-9.227, 7.103, 2.199], [-9.227, 1.776, 2.199], [-1.538, 4.44, 2.199], [-6.152, 7.103, 2.199], [-6.152, 1.776, 2.199], [-7.69, 4.44, 2.199], [-3.076, 7.103, 2.199], [-3.076, 1.776, 2.199], [-4.614, 4.44, 2.199], [-1.538, 6.215, 2.83], [-1.538, 0.888, 2.83], [-3.076, 3.552, 2.83], [-7.69, 6.215, 2.83], [-7.69, 0.888, 2.83], [-9.227, 3.552, 2.83], [-4.614, 6.215, 2.83], [-4.614, 0.888, 2.83], [-6.152, 3.552, 2.83], [-1.547, 6.213, 4.725], [-1.539, 0.889, 4.73], [-3.084, 3.547, 4.729], [-7.691, 6.208, 4.738], [-7.7, 0.889, 4.724], [-9.227, 3.544, 4.735], [-4.614, 6.219, 4.72], [-4.619, 0.883, 4.736], [-6.157, 3.553, 4.715], [-9.238, 7.104, 5.336], [-9.233, 1.771, 5.373], [-1.541, 4.432, 5.339], [-6.147, 7.092, 5.358], [-6.165, 1.782, 5.335], [-7.687, 4.427, 5.364], [-3.083, 7.11, 5.353], [-3.076, 1.768, 5.354], [-4.627, 4.446, 5.335], [-9.238, 7.107, 7.212], [-6.172, 1.788, 7.212], [-1.54, 4.432, 7.218], [-4.637, 4.451, 7.215], [-3.079, 1.768, 7.252], [-3.094, 7.11, 7.253], [-6.146, 7.083, 7.261], [-7.689, 4.41, 7.274], [-9.245, 1.758, 7.298], [-6.151, 0.011, 7.799], [-4.626, 2.678, 7.808], [-9.228, 5.335, 7.828], [-3.086, 5.32, 7.814], [-1.558, 2.676, 7.903], [-1.548, 7.955, 7.906], [-4.629, 7.991, 7.92], [-6.166, 5.305, 7.927], [-7.705, 2.628, 7.936], [-6.126, 0.06, 9.637], [-4.624, 2.713, 9.653], [-9.205, 5.377, 9.689], [-3.082, 5.31, 9.661], [-1.57, 2.703, 9.837], [-1.56, 7.916, 9.838], [-7.732, 2.584, 9.896], [-6.191, 5.283, 9.89], [-3.114, 0.004, 9.895], [-9.094, 7.148, 10.374], [-1.501, 4.555, 10.368], [-6.047, 1.782, 10.403], [-3.17, 1.848, 10.415], [-6.277, 7.106, 10.439], [-4.552, 4.431, 10.453], [-7.819, 4.383, 10.474], [-3.127, 6.994, 10.465], [-9.349, 1.679, 10.534], [-4.798, 2.543, 12.559], [-7.642, 7.568, 12.592], [-3.607, 5.481, 12.569], [-6.239, 5.203, 12.601], [-3.23, 0.123, 12.604], [-7.536, 2.178, 12.656], [-8.891, 4.528, 12.741], [-2.13, 3.28, 12.701], [-10.43, 6.871, 12.714], [-0.738, 1.228, 12.896], [-5.418, 1.139, 14.811], [-6.824, 3.591, 14.899], [-5.582, 6.698, 14.9], [-8.241, 6.039, 14.871], [-1.621, 5.121, 14.95], [-4.196, 4.246, 14.91], [-8.064, 0.392, 14.951], [-2.802, 1.838, 14.98], [-9.422, 2.824, 15.016], [-2.994, 7.452, 15.057], [-3.476, 0.341, 17.206], [-7.428, 1.918, 17.174], [-2.217, 3.522, 17.235], [-6.218, 5.128, 17.16], [-10.21, 6.718, 17.228], [-3.617, 5.915, 17.224], [-7.595, 7.527, 17.176], [-0.826, 1.123, 17.231], [-4.84, 2.724, 17.178], [-8.818, 4.34, 17.203], [-5.476, 1.133, 19.44], [-9.403, 2.701, 19.502], [-4.231, 4.345, 19.444], [-8.208, 5.9, 19.417], [-3.027, 7.574, 19.496], [-5.626, 6.767, 19.472], [-8.046, 0.287, 19.455], [-2.844, 1.96, 19.466], [-6.837, 3.499, 19.435], [-1.606, 5.098, 19.469]]}}, {"contact_face": "(111)", "contact_strains_percent": [3.5, 3.5], "area_angstrom2": 57.4, "formula": "C56Rh21Sc19Si62", "electron_barrier_eV": 1.16, "hole_barrier_eV": 1.98, "interface_energy_J_per_m2": 1.72, "rough_electron_barrier_at_the_opposite_face_eV": 2.2, "k_mesh": [4, 4, 1], "largest_force_eV_per_angstrom": 0.079, "relaxation_settled": true, "thickest_mixed_layer_angstrom": 1.2, "contact_atoms": 40, "contact_atoms_over_3.6_angstrom_from_the_semiconductors": 20, "structure_from_the_learned_potential": {"lattice_angstrom": [[-1.538, 7.991, 0.0], [-6.152, -5.327, 0.0], [-0.341, -0.212, 34.098]], "species": ["Rh", "Rh", "Rh", "Sc", "Sc", "Sc", "Rh", "Rh", "Rh", "Rh", "Sc", "Sc", "Si", "Si", "Si", "Si", "Si", "C", "C", "C", "C", "C", "C", "C", "Si", "Si", "Si", "Si", "Si", "Si", "Si", "C", "C", "C", "C", "C", "C", "C", "Si", "Si", "Si", "Si", "Si", "Si", "Si", "C", "C", "C", "C", "C", "C", "C", "Si", "Si", "Si", "Si", "Si", "Si", "Si", "C", "C", "C", "C", "C", "C", "C", "Si", "Si", "Si", "Si", "Si", "Si", "Si", "C", "C", "C", "C", "C", "C", "C", "Si", "Si", "Si", "Si", "Si", "Si", "Si", "C", "C", "C", "C", "C", "C", "C", "Si", "Si", "Si", "Si", "Si", "Si", "Si", "C", "C", "C", "C", "C", "C", "C", "Si", "Si", "Si", "Si", "Si", "Si", "Si", "C", "C", "C", "C", "C", "C", "C", "Si", "Si", "Si", "Si", "Si", "Si", "Si", "Rh", "Rh", "Sc", "Sc", "Si", "Rh", "Rh", "Rh", "Sc", "Sc", "Sc", "Rh", "Rh", "Rh", "Sc", "Sc", "Sc", "Rh", "Rh", "Rh", "Sc", "Sc", "Sc", "Rh", "Rh", "Rh", "Sc", "Sc", "Sc"], "cartesian_positions_angstrom": [[-6.19, -1.554, -13.644], [-4.57, 2.82, -13.295], [-1.573, -0.72, -13.216], [-1.937, 1.882, -12.498], [-3.76, -2.287, -12.387], [-6.771, 0.86, -12.363], [-2.99, 4.592, -11.383], [-4.178, 0.451, -11.381], [-6.48, 3.379, -11.138], [-6.325, -1.837, -11.113], [-1.58, -0.795, -10.292], [-3.221, 2.311, -9.888], [-4.833, 4.673, -9.841], [-6.121, 1.544, -9.757], [-4.527, -1.152, -9.734], [-1.387, 4.838, -9.72], [-6.444, -3.632, -9.717], [-1.536, -0.884, -7.922], [-4.617, 4.422, -7.929], [-1.541, 4.465, -7.865], [-4.613, -0.908, -7.86], [-6.124, 1.76, -7.864], [-6.174, -3.556, -7.85], [-3.079, 1.786, -7.79], [-1.568, 0.86, -7.261], [-3.037, -1.773, -7.278], [-6.154, 3.547, -7.274], [-1.565, 6.251, -7.251], [-4.589, 0.88, -7.237], [-6.159, -1.779, -7.24], [-3.076, 3.551, -7.228], [-1.537, 0.88, -5.342], [-3.077, 3.566, -5.339], [-6.156, -1.777, -5.348], [-1.537, 6.223, -5.348], [-3.072, -1.781, -5.362], [-4.617, 0.877, -5.339], [-6.148, 3.551, -5.366], [-6.156, -3.558, -4.732], [-1.536, 4.449, -4.724], [-4.612, -0.895, -4.728], [-6.15, 1.774, -4.728], [-1.539, -0.888, -4.728], [-3.074, 1.773, -4.734], [-4.618, 4.444, -4.727], [-6.152, -3.552, -2.836], [-1.538, 4.44, -2.836], [-4.614, -0.888, -2.836], [-6.152, 1.776, -2.836], [-1.538, -0.888, -2.836], [-3.076, 1.776, -2.836], [-4.614, 4.44, -2.836], [-4.614, -2.664, -2.205], [-6.152, 0.0, -2.205], [-3.076, 0.0, -2.205], [-4.614, 2.664, -2.205], [0.0, 0.0, -2.205], [-1.538, 2.664, -2.205], [-3.076, 5.327, -2.205], [-4.614, -2.664, -0.312], [-6.152, 0.0, -0.312], [-3.076, 0.0, -0.312], [-4.614, 2.664, -0.312], [0.0, 0.0, -0.312], [-1.538, 2.664, -0.312], [-3.076, 5.327, -0.312], [-6.152, -3.552, 0.312], [-1.538, 4.44, 0.312], [-4.614, -0.888, 0.312], [-6.152, 1.776, 0.312], [-1.538, -0.888, 0.312], [-3.076, 1.776, 0.312], [-4.614, 4.44, 0.312], [-6.152, -3.552, 2.199], [-1.538, 4.44, 2.199], [-4.614, -0.888, 2.199], [-6.152, 1.776, 2.199], [-1.538, -0.888, 2.199], [-3.076, 1.776, 2.199], [-4.614, 4.44, 2.199], [-1.538, 0.888, 2.83], [-3.076, 3.552, 2.83], [-6.152, -1.776, 2.83], [-1.538, 6.215, 2.83], [-3.076, -1.776, 2.83], [-4.614, 0.888, 2.83], [-6.152, 3.552, 2.83], [-1.543, 0.897, 4.728], [-3.073, 3.549, 4.734], [-6.145, -1.77, 4.726], [-1.537, 6.22, 4.732], [-3.078, -1.78, 4.729], [-4.61, 0.889, 4.731], [-6.153, 3.549, 4.727], [-6.152, -3.544, 5.34], [-1.531, 4.44, 5.344], [-4.608, -0.883, 5.354], [-6.144, 1.775, 5.352], [-1.547, -0.88, 5.335], [-3.08, 1.776, 5.366], [-4.616, 4.429, 5.348], [-1.556, -0.873, 7.219], [-6.152, -3.542, 7.23], [-1.529, 4.441, 7.236], [-4.614, 4.42, 7.244], [-4.605, -0.878, 7.253], [-6.138, 1.774, 7.254], [-3.081, 1.773, 7.28], [-3.078, 5.339, 7.805], [-1.544, 7.987, 7.811], [-4.604, -2.655, 7.85], [-1.544, 2.665, 7.874], [-6.142, -0.001, 7.881], [-3.081, 0.003, 7.924], [-4.607, 2.653, 7.932], [-3.084, 5.355, 9.661], [-1.558, 7.976, 9.67], [-4.592, -2.646, 9.742], [-1.54, 2.665, 9.788], [-6.148, -0.0, 9.808], [-3.093, -0.005, 9.877], [-4.599, 2.64, 9.905], [-6.124, -3.554, 10.268], [-1.578, 4.464, 10.31], [-1.529, -0.9, 10.376], [-4.589, 4.481, 10.372], [-6.217, 1.782, 10.408], [-4.636, -0.919, 10.522], [-3.003, 1.743, 10.656], [-6.128, -5.004, 12.083], [-3.034, 4.982, 12.144], [-4.899, 2.803, 12.699], [-6.669, -1.992, 12.717], [-1.832, -0.867, 13.107], [-2.498, 1.529, 13.197], [-3.955, -2.596, 13.544], [-7.051, 0.8, 13.688], [-4.493, -0.064, 14.221], [-5.97, -4.519, 14.57], [-2.928, 4.45, 14.584], [-1.977, -0.87, 15.441], [-4.938, 2.568, 15.334], [-6.497, -1.827, 15.306], [-6.994, 0.842, 16.288], [-2.449, 1.717, 16.238], [-3.959, -2.684, 16.247], [-4.453, -0.031, 17.113], [-6.015, -4.493, 17.227], [-2.946, 4.402, 17.209], [-1.903, -0.918, 18.159], [-4.981, 2.632, 18.096], [-6.515, -1.832, 17.979], [-7.064, 0.857, 19.007], [-2.388, 1.728, 18.955], [-3.974, -2.686, 18.98], [-4.483, 0.038, 19.836], [-5.9, -4.53, 19.955], [-3.009, 4.373, 19.887]]}, "structure_relaxed_in_r2scan": {"lattice_angstrom": [[-1.538, 7.991, 0.0], [-6.152, -5.327, 0.0], [-0.251, -0.138, 34.085]], "species": ["Rh", "Rh", "Rh", "Sc", "Sc", "Sc", "Rh", "Rh", "Rh", "Rh", "Sc", "Sc", "Si", "Si", "Si", "Si", "Si", "C", "C", "C", "C", "C", "C", "C", "Si", "Si", "Si", "Si", "Si", "Si", "Si", "C", "C", "C", "C", "C", "C", "C", "Si", "Si", "Si", "Si", "Si", "Si", "Si", "C", "C", "C", "C", "C", "C", "C", "Si", "Si", "Si", "Si", "Si", "Si", "Si", "C", "C", "C", "C", "C", "C", "C", "Si", "Si", "Si", "Si", "Si", "Si", "Si", "C", "C", "C", "C", "C", "C", "C", "Si", "Si", "Si", "Si", "Si", "Si", "Si", "C", "C", "C", "C", "C", "C", "C", "Si", "Si", "Si", "Si", "Si", "Si", "Si", "C", "C", "C", "C", "C", "C", "C", "Si", "Si", "Si", "Si", "Si", "Si", "Si", "C", "C", "C", "C", "C", "C", "C", "Si", "Si", "Si", "Si", "Si", "Si", "Si", "Rh", "Rh", "Sc", "Sc", "Si", "Rh", "Rh", "Rh", "Sc", "Sc", "Sc", "Rh", "Rh", "Rh", "Sc", "Sc", "Sc", "Rh", "Rh", "Rh", "Sc", "Sc", "Sc", "Rh", "Rh", "Rh", "Sc", "Sc", "Sc"], "cartesian_positions_angstrom": [[-6.261, -1.54, -13.636], [-4.623, 2.835, -13.327], [-1.613, -0.718, -13.251], [-1.99, 1.879, -12.481], [-3.743, -2.231, -12.388], [-6.822, 0.872, -12.342], [-2.977, 4.518, -11.394], [-4.221, 0.488, -11.419], [-6.373, 3.427, -11.118], [-6.269, -1.873, -11.096], [-1.592, -0.787, -10.255], [-3.328, 2.295, -9.878], [-4.787, 4.736, -9.824], [-6.229, 1.589, -9.728], [-4.516, -1.104, -9.738], [-1.386, 4.789, -9.73], [-6.435, -3.663, -9.708], [-1.531, -0.884, -7.913], [-4.614, 4.433, -7.929], [-1.535, 4.466, -7.869], [-4.608, -0.905, -7.864], [-6.13, 1.757, -7.856], [-6.172, -3.556, -7.847], [-3.076, 1.782, -7.793], [-1.564, 0.864, -7.256], [-3.036, -1.764, -7.268], [-6.152, 3.553, -7.272], [-1.567, 6.242, -7.239], [-4.587, 0.882, -7.235], [-6.156, -1.778, -7.243], [-3.071, 3.55, -7.234], [-1.535, 0.882, -5.339], [-3.077, 3.566, -5.342], [-6.157, -1.776, -5.348], [-1.538, 6.223, -5.341], [-3.074, -1.78, -5.356], [-4.618, 0.878, -5.338], [-6.146, 3.551, -5.366], [-6.154, -3.557, -4.732], [-1.537, 4.448, -4.725], [-4.613, -0.893, -4.728], [-6.15, 1.775, -4.729], [-1.539, -0.885, -4.726], [-3.072, 1.772, -4.734], [-4.615, 4.444, -4.729], [-6.152, -3.552, -2.836], [-1.538, 4.44, -2.836], [-4.614, -0.888, -2.836], [-6.152, 1.776, -2.836], [-1.538, -0.888, -2.836], [-3.076, 1.776, -2.836], [-4.614, 4.44, -2.836], [-4.614, -2.664, -2.205], [-6.152, 0.0, -2.205], [-3.076, 0.0, -2.205], [-4.614, 2.664, -2.205], [0.0, 0.0, -2.205], [-1.538, 2.664, -2.205], [-3.076, 5.327, -2.205], [-4.614, -2.664, -0.312], [-6.152, 0.0, -0.312], [-3.076, 0.0, -0.312], [-4.614, 2.664, -0.312], [0.0, 0.0, -0.312], [-1.538, 2.664, -0.312], [-3.076, 5.327, -0.312], [-6.152, -3.552, 0.312], [-1.538, 4.44, 0.312], [-4.614, -0.888, 0.312], [-6.152, 1.776, 0.312], [-1.538, -0.888, 0.312], [-3.076, 1.776, 0.312], [-4.614, 4.44, 0.312], [-6.152, -3.552, 2.199], [-1.538, 4.44, 2.199], [-4.614, -0.888, 2.199], [-6.152, 1.776, 2.199], [-1.538, -0.888, 2.199], [-3.076, 1.776, 2.199], [-4.614, 4.44, 2.199], [-1.538, 0.888, 2.83], [-3.076, 3.552, 2.83], [-6.152, -1.776, 2.83], [-1.538, 6.215, 2.83], [-3.076, -1.776, 2.83], [-4.614, 0.888, 2.83], [-6.152, 3.552, 2.83], [-1.542, 0.897, 4.727], [-3.074, 3.549, 4.734], [-6.144, -1.771, 4.722], [-1.537, 6.218, 4.733], [-3.08, -1.782, 4.728], [-4.608, 0.889, 4.734], [-6.158, 3.546, 4.726], [-6.153, -3.544, 5.341], [-1.528, 4.436, 5.342], [-4.61, -0.884, 5.356], [-6.143, 1.773, 5.355], [-1.548, -0.878, 5.33], [-3.078, 1.778, 5.372], [-4.621, 4.425, 5.342], [-1.555, -0.869, 7.207], [-6.151, -3.544, 7.233], [-1.526, 4.433, 7.229], [-4.619, 4.418, 7.232], [-4.61, -0.883, 7.253], [-6.141, 1.774, 7.26], [-3.079, 1.776, 7.296], [-3.078, 5.337, 7.765], [-1.547, 7.988, 7.812], [-4.603, -2.658, 7.857], [-1.535, 2.665, 7.891], [-6.146, -0.007, 7.892], [-3.088, -0.002, 7.928], [-4.61, 2.657, 7.942], [-3.084, 5.348, 9.597], [-1.558, 7.967, 9.675], [-4.589, -2.669, 9.749], [-1.527, 2.659, 9.822], [-6.157, -0.015, 9.816], [-3.105, -0.023, 9.873], [-4.594, 2.642, 9.922], [-6.109, -3.574, 10.298], [-1.609, 4.478, 10.33], [-1.554, -0.932, 10.328], [-4.561, 4.496, 10.368], [-6.207, 1.755, 10.416], [-4.639, -0.944, 10.555], [-3.0, 1.727, 10.665], [-6.27, -5.211, 11.97], [-3.034, 5.108, 12.173], [-4.874, 2.937, 12.643], [-6.72, -1.959, 12.675], [-1.994, -0.815, 13.159], [-2.528, 1.509, 13.195], [-3.957, -2.352, 13.485], [-7.036, 0.826, 13.725], [-4.565, 0.06, 14.269], [-6.006, -4.501, 14.5], [-2.929, 4.561, 14.59], [-1.996, -0.771, 15.481], [-4.977, 2.705, 15.322], [-6.53, -1.767, 15.29], [-7.013, 0.94, 16.304], [-2.455, 1.818, 16.201], [-3.989, -2.592, 16.211], [-4.472, 0.075, 17.127], [-6.007, -4.406, 17.201], [-2.963, 4.505, 17.206], [-1.888, -0.812, 18.161], [-4.983, 2.738, 18.082], [-6.514, -1.757, 17.967], [-7.033, 0.948, 19.003], [-2.378, 1.828, 18.927], [-3.947, -2.591, 18.951], [-4.477, 0.13, 19.812], [-5.869, -4.43, 19.971], [-2.964, 4.456, 19.855]]}}], "notes_on_the_results": {"notes": ["in 1 of its 4 cells the two crystals have mixed, so the interface isn't abrupt: the barrier there is that of the mixed layer found, and not of the contact's own crystal and face, and the interface energy includes the heat of that reaction, as far as this thin cell and short search let it go", "the search could add or remove atoms at the chemical potentials given, as if from a reservoir, and the interface energy includes what that gained; had the two crystals been their only source, with pure elements left over, the same cells would give 2.15 J/m², or less if those elements reacted in turn"]}, "run_times": ["structure search with the learned potential PET-MAD, 4 runs (158 to 212 atoms): 626 to 1,267 s each on 16 vCPUs (AMD EPYC, Intel Xeon).", "r²SCAN relaxation in our DFT code, 4 runs (158 to 212 atoms): 182 to 322 s each on 16 vCPUs (AMD EPYC, Intel Xeon).", "r²SCAN single point in our DFT code (208 atoms): 1,421 s on 16 vCPUs (Intel Xeon).", "r²SCAN single point in our DFT code, 3 runs (158 to 212 atoms): 110 to 253 s each on 16 vCPUs (AMD EPYC)."]}